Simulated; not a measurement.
{"formula": "BaNdMn2O6", "space_group": "P4/mmm", "property": "optical response and colour of a metal", "method": {"name": "r²SCAN+U (U = 1.7 eV on Mn)", "program": "our DFT code", "known_error": "In our tests on 21 metals, its reflectance near 633 nm missed the measured one by 4 percentage points in the median, but by 19 to 28 in copper, TiN and AuAl₂, and in an earlier test by 38 in VN."}, "notes": ["The spectrum is that of independent particles, without local fields or spin–orbit coupling. The free electrons' damping isn't calculated, but taken as 0.1 eV. The transitions between bands are smeared by 0.1 eV, and their lifetimes, which would smooth peaks and dips, are left out.", "A reflectance is a flat surface's at normal incidence, and the colour is that of its mirror reflection in daylight. They and ε are means over polarisations. The film is free-standing and has that mean ε, and the sunlight is AM1.5G. The sphere is far smaller than the wavelength, and a value for a range is a mean over photon energy. The dip is the lowest clear local minimum from 390 to 750 nm, and its place is only rough.", "These are the figures of the magnetic order that is given, and can change much with that order. The plasma energy and colour can be far off if the moments are false. The 4f electrons of Nd are held in the core, so every transition from or to them is missing.", "The lowest plasmon is taken as the first energy at which ε₁ rises through zero with an ε₂ under 2, or under 5 if that zero is sharp.", "The remaining notes are on the crystal's structure and ground state.", "Nd is calculated as trivalent, with its 4f electrons held in the core, so their moment and levels are left out. Its PAW file is pslibrary's, regenerated with an added f projector that was set by agreement with VASP.", "r²SCAN+U can choose the wrong magnetic order, or give one to a crystal that really has none."], "caution": "The crystal's structure or ground state is in some doubt; see the notes after the results.", "values": {"unscreened_plasma_energy_of_free_electrons_eV": 3.53, "polarisation_of_plasmon_and_onset": "none, as they are those of the mean ε", "lowest_plasmon_eV": null, "interband_onset_eV": null, "reflectance_percent": {"450 nm": 8, "550 nm": 15, "633 nm": 21, "650 nm": 21}, "permittivity_at_633_nm": {"ε1": 1.2, "ε2": 3.6}, "dip_in_reflectance": {"wavelength_nm": 500, "reflectance_percent": 6}, "interband_ε2": {"0.5 eV": 2.7, "0.75 eV": 2.8, "1 eV": 2.9, "1.25 eV": 2.7, "1.5 eV": 2.9, "2 eV": 3.4, "3 eV": 0.91, "5 eV": 4.9}, "colour_CIELAB": {"L*": 45, "a*": 12, "b*": 20, "C*": 23}, "sunlight_absorbed_by_an_opaque_piece_percent": 69, "daylight_through_a_10_nm_film_percent": 78, "width_of_hyperbolic_range_eV": 0.0, "absorption_of_a_small_sphere_in_water_um2_per_um3": {"400 to 700 nm": 14, "700 to 1350 nm": 23}, "mean_interband_ε2_from_800_to_2500_nm": 2.8}, "structure": {"cell": {"a": 3.892, "c": 7.787}, "sites": [["Ba", "1a", 0, 0, 0], ["Nd", "1b", 0, 0, 0.5], ["Mn", "2h", 0.5, 0.5, 0.2536], ["O", "1c", 0.5, 0.5, 0], ["O", "1d", 0.5, 0.5, 0.5], ["O", "4i", 0, 0.5, 0.273]], "relaxed_in": "r²SCAN+U (U = 1.7 eV on Mn)", "starting_structure": "a calculated one from the Materials Project"}, "ground_state": {"method": "r²SCAN+U", "program": "our DFT code", "energy_above_hull_meV_per_atom": 12, "magnetic_order_without_4f_moments": "ferromagnetic"}, "notes_on_the_results": {"notes": ["The free electrons' plasma energy is 3.53 eV (3.5 across c and 3.6 along c). The mean ε₁ first rises through zero at 1.44 eV, but with an ε₂ of 3.2 that is too damped to count as a plasmon. With such a loss a zero counts only if its width is under a fifth of its energy, and this one's width is 0.84 eV. The mean ε has no plasmon up to 24 eV.", "Up to 8 eV, the mean ε₂ of the transitions between bands has local peaks of 3.5 at 1.9 eV and 5.3 at 4.9 eV. It is already over 1 at 0.3 eV, the lowest energy that is looked at, so no onset is given. But it falls under 1 higher up. Counting only energies below 5 eV, it stays there longest from 2.57 eV, and that stretch ends at 3.10 eV.", "At 633 nm, depending on the polarisation, it reflects 20% across c and 23% along c, a contrast of 3 points.", "Between 0.5 and 5 eV, a small sphere of it in water absorbs with its most prominent peak at 1.17 eV, where its cross-section for each volume is 34 μm² per μm³ and ε is −2.7 + 3.4i for the polarisation that absorbs most. The sphere's plasmon needs ε₁ near −3.5 and a small ε₂.", "From 1.42 eV to 1.47 eV, ε₁ is negative for one polarisation and positive for another. But to count as hyperbolic it has to be larger in size than ε₂ in both, and no such range is 0.05 eV wide. Within that stretch it comes nearest at 1.44 eV, where ε is 0.16 + 3.1i across c and −0.22 + 3.5i along c.", "The remaining notes are on the crystal's structure and ground state.", "The Mn ions lie on a symmetry axis and, by a rough count from the net moment, may have their d level partly filled, and no run started from a Jahn–Teller distortion that alternates from ion to ion. So r²SCAN+U could have missed a gap that needs such a distortion, or an order of the orbitals or charges.", "The crystal comes out as a metal with its U, which suits insulators: a U favours moments, and an order of charges or orbitals that would open a gap can be missed."]}, "run_times": {"this_property": ["Our DFT code, r²SCAN+U single point with independent-particle optics (10 atoms, 1,024 k-points, 59 empty bands, spin-polarised): 11 min on 16 vCPUs (AMD EPYC)."]}}